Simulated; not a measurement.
{"formula": "Pb(OH)I", "space_group": "Pnma", "property": "lattice thermal conductivity", "of": {"temperature_K": 600}, "method": {"name": "the phonons' Boltzmann equation with three-phonon, four-phonon and isotope scattering, and wave-like tunnelling between branches, on forces from r²SCAN", "program": "The DFT code, phono3py 4.13 and FourPhonon 1.3, with our own scripts for the force constants", "known_error": "In our tests near 300 K, some in PBEsol, crystals that were too anharmonic for this method or had imaginary modes came out at 0.3 to 4 times the measured value."}, "notes": ["Wavevectors q are in the reciprocal axes of the conventional cell.", "The vibrations are calculated without spin–orbit coupling, which can shift them with such heavy atoms.", "The remaining notes are on the crystal's structure and ground state.", "The gap in r²SCAN is typically 20 to 30% too narrow, by our tests.", "With spin–orbit coupling a gap in r²SCAN is usually too narrow, so it needn't be nearer the real one than the gap without."], "caution": "Some of these results are doubtful; see the notes after them.", "values": {"conductivity_W_per_m_K": null}, "structure": {"cell": {"a": 7.915, "b": 4.233, "c": 10.557}, "sites": [["Pb", "4c", 0.1803, 0.25, 0.0794], ["O", "4c", 0.3858, 0.25, 0.4656], ["H", "4c", 0.3146, 0.25, 0.3911], ["I", "4c", 0.4483, 0.25, 0.8189]], "relaxed_in": "r²SCAN", "starting_structure": "a measured one from the Crystallography Open Database"}, "ground_state": {"method": "r²SCAN", "program": "dft", "energy_above_hull_meV_per_atom": 0, "magnetic_order": "none"}, "notes_on_the_results": {"notes": ["The conductivity isn't settled, since in displacements as large as thermal motion's at 600 K the cubic forces are 30.9% of the harmonic ones, and we trust force constants of the lattice at rest only up to 30%. The fitted force constants give no imaginary phonon.", "Its phonons' widths are on average 38.2% of their frequencies, counting none as over 100%, where we trust this perturbation theory only up to 8%. Without four-phonon scattering, whose calculated rates are unsure once they are so high, the mean width would be 8.9%. The solution itself came to 0.53 W/(m K), as a mean over directions. That and the figures below may be far off, and count as no values. In our tests, crystals that were too anharmonic mostly came out at 0.4 to 0.9 times their measured conductivities, but CuI at 4 times. The force constants were fitted to the forces in 86 randomly displaced supercells, with Born charges found by perturbation theory with r²SCAN.", "By direction, the solution came to 0.48 W/(m K) along a, 0.39 along b and 0.72 along c.", "The heat capacity is 1.65 MJ/(m³ K). In displacements as large as classical thermal motion's, the cubic forces are 31% of the harmonic ones. The strongest bonds set that figure, which says little of a loosely held atom. Over all the modes, most of which carry little heat, the phonons' widths are on average 38.2% of their frequencies, and would be 8.9% without four-phonon scattering. Four-phonon collisions make 49% of the scattering of those that carry the heat.", "Half of the heat is carried by phonons below 40 cm⁻¹, and nine tenths below 107, in a spectrum that reaches 3723 and whose widest gap runs from 683 to 3721. Half is carried by free paths of over 0.82 nm, in modes that hold 2.7% of the heat capacity. Half is carried by phonons that are faster than 1.2 km/s, and half by those that live longer than 0.78 ps. These medians follow whichever modes still carry the heat, so more scattering can raise them.", "By frequency, in steps of 25 cm⁻¹ from zero, the shares of the heat are 42, 17, 17, 12, 2, 0, 0, 0, 3 and 4%, with 3% above 250. By branch, counted from the lowest at each wavevector, the first 6 carry 11, 17, 16, 2, 5 and 4%, and the other 42 together 46%.", "These are the 8 modes with the largest shares of the heat on this mesh of 455 wavevectors, each with its number of equivalent wavevectors, its frequency, speed and lifetime, and their joint share: branch 3 at q = (0, 0, 1/5), ×2, 15 cm⁻¹, 2.3 km/s, 7.5 ps, 3.7%; branch 3 at q = (0, 1/13, 0), ×2, 17 cm⁻¹, 2.7 km/s, 5.2 ps, 3.3%; branch 2 at q = (1/7, 1/13, 1/5), ×8, 15 cm⁻¹, 1.4 km/s, 5.4 ps, 2.7%; branch 3 at q = (1/7, 0, 0), ×2, 14 cm⁻¹, 2.2 km/s, 5.6 ps, 2.3%; branch 2 at q = (1/7, 0, 1/5), ×4, 11 cm⁻¹, 1.2 km/s, 8.5 ps, 1.9%; branch 1 at q = (1/7, 1/13, 1/5), ×8, 13 cm⁻¹, 1.2 km/s, 4.8 ps, 1.8%; branch 2 at q = (0, 1/13, 1/5), ×4, 13 cm⁻¹, 1.4 km/s, 5.7 ps, 1.7%; branch 1 at q = (0, 0, 1/5), ×2, 8 cm⁻¹, 1.2 km/s, 11 ps, 1.5%. The modes nearest Γ also stand for the longer waves that the mesh misses, so their shares, and those of the lowest frequencies, depend on the mesh. The four-phonon rates are sampled at random, so the lifetime and share of a mode that is scattered mostly that way can be far off.", "It would be 35% higher without four-phonon scattering, the same with one isotope of each element, and the same by relaxation times, which treat every collision as resisting the flow. Tunnelling between modes gives 79% of it, or 0.42 W/(m K), which is left out of the shares of the heat above. Our own correction for the longest sound waves, which phono3py's mesh samples poorly, gives 2% of the conductivity. In grains of 100 nm, whose walls scatter every phonon, it is 0.53 W/(m K), or 100% as much. That includes 0.42 W/(m K) of tunnelling, which was calculated again with the walls' scattering added to the modes' widths. Of the heat in those grains, tunnelling aside, half is carried below 44 cm⁻¹ and nine tenths below 202, and the lowest three branches carry 41%. With tunnelling, the conductivity within such a grain is 0.47 W/(m K) along a, 0.39 along b and 0.71 along c. Tunnelling isn't calculated again for the mean values without four-phonon scattering and with one isotope of each element, but is held at 0.42 W/(m K).", "By the fitted force constants, the lowest optical mode at Γ is 23 cm⁻¹, moving the atoms mostly along b, with 97% of its kinetic energy on Pb; and the lowest mode of the waves that double the cell, at q = (0, 0, 1/2), is 17 cm⁻¹, moving the atoms mostly along b, with 79% of its kinetic energy on Pb and 17% on I. Under 40 cm⁻¹ the fit can be off by tens of cm⁻¹, and can hide a weak instability. A mode can be low because its atoms are heavy, so these shares needn't show which atom is held most loosely.", "At 600 K its phonons are strongly damped. Heat then also shifts their frequencies, which is left out, and can change the value by a third or more. The widths and the four-phonon share may be too high, and the conductivity too low, since the crystal has stiff bonds, with phonons up to 3723 cm⁻¹, and where such bonds swing, as in a molecular ion, this method can overstate four-phonon scattering. Hydrogen's zero-point motion is large, and its effect on the force constants is left out. In our test, r²SCAN gave LiH 1.5 times its measured conductivity, and NaH 3 times a pressed pellet's.", "A separate calculation of its harmonic spectrum, by frozen waves, found no imaginary mode at its own wavevectors."]}, "run_times": {"this_property": ["Drawing of randomly displaced supercells: 2 s on 4 vCPUs (AMD EPYC).", "r²SCAN single point, 86 runs: from 6 s (48 atoms, 6 k-points) to 22 s (80 atoms, 6 k-points) on 16 vCPUs (AMD EPYC), summing to 17 min.", "r²SCAN single point, 4 runs (48 atoms, 3 k-points): 15 to 17 s each on 4 vCPUs (AMD EPYC), summing to 63 s.", "r²SCAN DFPT permittivity and Born charges with their ground state (16 atoms, 36 k-points, further k-points of its own for the field's response): 22 s on 16 vCPUs (AMD EPYC).", "phono3py and FourPhonon, phonon Boltzmann transport with three-phonon scattering and randomly sampled four-phonon processes, after a fit of force constants to given forces (16 atoms, 455 three-phonon q-points): 3.4 min on 16 vCPUs (AMD EPYC).", "Together these used 5.6 vCPU-hours."]}}